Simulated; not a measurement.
{"formula": "Sr4V2O4(Se2O5)(SeO3)4", "space_group": "Fdd2", "property": "relaxed structure and formation energy", "method": {"name": "r²SCAN", "program": "dft", "known_error": "On oxides and halides in our tests, it missed measured formation enthalpies by 0.07 eV per atom and volumes by 1% on average. Its competing phases and elements may have used any of our builds. Put on one zero, their energies agreed within 0.13 meV per atom in nine of ten, but about one magnetic run in fifty ended in another state."}, "notes": ["The hull is built from a list of measured and predicted phases of these elements, in the same method. Most of those were relaxed by a learned potential and then loosely by DFT, which in a few left the potential's cell as it was.", "In our tests the cohesive energies of 22 transition metals missed by 0.4 eV per atom on average, and a compound carries its elements' errors in proportion.", "A label such as Sr1 counts that element's sites, in the structure's order.", "Our list of phases has no other structure of this formula, so none was compared.", "In our tests on thirteen oxides of pentavalent V, the gap in r²SCAN was from 13% narrower than the measured one to 30% wider, and more often wider."], "values": {"formation_energy_eV_per_atom": -1.922, "energy_above_hull_meV_per_atom": 0, "cohesive_energy_eV_per_atom": 4.69, "band_gap_eV": 3.0, "gap_is_direct": true, "least_direct_gap_eV": 3.0, "density_g_per_cm3": 4.22, "volume_Å3_per_atom": 15.04, "magnetic_order": "none", "dimensions_of_bonding": 3, "is_polar": true, "nearest_neighbours_Å": {"V–O": 1.63, "Se–O": 1.67, "Sr–O": 2.48}, "neighbours": {"Sr1": "9 O at 2.48 to 3.13 Å", "Sr2": "8 O (7 at 2.54 to 2.77 and 1 at 3.17 Å) [1 more O at 3.29 Å]", "V": "5 O (2 at 1.63 to 1.64 and 3 at 1.92 to 2.02 Å, the nearest two 110° apart)", "Se1, Se2 and Se3": "3 O at 1.67 to 1.83 Å [SeO₃ trigonal pyramid]", "O1": "2 Se at 1.83 Å (124° apart)", "O2": "1 Se at 1.72 Å and 1 V at 1.92 Å (Se–O–V 133°)", "O3 and O8": "1 Se at 1.73 to 1.74 Å, 1 V at 1.99 to 2.02 Å (Se–O–V 126 to 128°) and 1 Sr at 2.64 to 2.66 Å", "O4": "1 Se at 1.67 Å and 2 Sr at 2.66 and 3.17 Å", "O5 and O11": "1 Se at 1.70 Å and 3 Sr at 2.57 to 2.77 Å", "O6 and O10": "1 V at 1.63 to 1.64 Å and 1 Sr at 2.48 to 2.58 Å", "O7": "1 Se at 1.68 Å and 3 Sr (1 at 2.54, 1 at 2.93 and 1 at 3.13 Å)", "O9": "1 Se at 1.67 Å and 2 Sr at 2.54 and 2.58 Å"}, "shortest_distances_of_other_pairs_Å": {"Sr–Se": 3.43, "Sr–V": 3.87, "Sr–Sr": 3.91}, "lowest_mixture_of_other_formulas": [{"formula": "SrSe2O5", "space_group": "P-1", "share_of_atoms": 0.485, "formation_energy_eV_per_atom": -1.583, "structure_is_from": "the Materials Project"}, {"formula": "Sr2V2O4(SeO3)3", "space_group": "P2_1/c", "share_of_atoms": 0.404, "formation_energy_eV_per_atom": -2.024, "structure_is_from": "the Materials Project"}, {"formula": "Sr2V2O7", "space_group": "P-1", "share_of_atoms": 0.111, "formation_energy_eV_per_atom": -3.033, "structure_is_from": "the Materials Project"}], "energy_above_that_mixture_meV_per_atom": 0}, "measured": ["Measured at an unlisted temperature: a = 12.158 Å, b = 25.161 Å and c = 12.859 Å (Yeon et al., Inorganic Chemistry, 2011; COD 4327890). The relaxed volume is 0.9% larger. In the measured cell, the relaxed fractional coordinates put every atom within 0.09 Å of its measured place.", "Measured: band gap 2.66 eV (powder, UV-vis diffuse reflectance).", "Measured: volume 14.90 Å³/atom (296 K, diffraction)."], "structure": {"cell": {"a": 12.15, "b": 25.342, "c": 12.896}, "sites": [["Sr", "16b", 0.1076, 0.2142, 0], ["Sr", "16b", 0.1209, 0.3775, 0.9769], ["V", "16b", 0.1072, 0.1303, 0.2554], ["Se", "16b", 0.0992, 0.0617, 0.9579], ["Se", "16b", 0.1082, 0.4497, 0.7235], ["Se", "16b", 0.1233, 0.0235, 0.507], ["O", "8a", 0, 0, 0.44], ["O", "16b", 0.0156, 0.4236, 0.5312], ["O", "16b", 0.0339, 0.4056, 0.7978], ["O", "16b", 0.0388, 0.2131, 0.5551], ["O", "16b", 0.0474, 0.0524, 0.8367], ["O", "16b", 0.0585, 0.165, 0.1596], ["O", "16b", 0.0696, 0.0504, 0.6146], ["O", "16b", 0.0703, 0.1546, 0.3978], ["O", "16b", 0.0768, 0.2166, 0.802], ["O", "16b", 0.0808, 0.3279, 0.46], ["O", "16b", 0.0871, 0.3706, 0.1891]], "relaxed_in": "r²SCAN", "before_relaxation": {"source": "a measured one from the Crystallography Open Database", "space_group": "Fdd2", "cell": {"a": 12.158, "b": 25.161, "c": 12.859}, "sites": [["Sr", "16b", 0.1094, 0.2143, 0], ["Sr", "16b", 0.1212, 0.3794, 0.9769], ["V", "16b", 0.1055, 0.1305, 0.2555], ["Se", "16b", 0.098, 0.061, 0.9578], ["Se", "16b", 0.1099, 0.4502, 0.7235], ["Se", "16b", 0.1206, 0.0255, 0.5062], ["O", "8a", 0, 0, 0.4412], ["O", "16b", 0.0166, 0.4251, 0.53], ["O", "16b", 0.0352, 0.4066, 0.7971], ["O", "16b", 0.0388, 0.2139, 0.5562], ["O", "16b", 0.0476, 0.0522, 0.8357], ["O", "16b", 0.0553, 0.1654, 0.1604], ["O", "16b", 0.0653, 0.0527, 0.6126], ["O", "16b", 0.0691, 0.1548, 0.3994], ["O", "16b", 0.0763, 0.2198, 0.8026], ["O", "16b", 0.0809, 0.3288, 0.4579], ["O", "16b", 0.0894, 0.3703, 0.1901]]}}, "notes_on_the_results": {"notes": ["DFT reaches this structure both by itself and after a learned potential has taken the relaxation's first steps. No distortion of lower symmetry was looked for, except any that an order of spins or orbitals brings, so the crystal may be unstable against one.", "Through its 9 O, Sr1 shares faces with 3 Sr, edges with 1 Sr and 1 Se, and corners with 2 V and 5 Se. Through its 8 O, Sr2 shares faces with 2 Sr, edges with 1 Sr, 1 V and 2 Se, and corners with 2 Sr and 4 Se. Through its 5 O, V shares an edge with 1 Sr, and corners with 2 Sr and 3 Se. Through its 3 O, Se1 shares an edge with 1 Sr, and corners with 4 Sr and 1 V. Through its 3 O, Se2 shares an edge with 1 Sr, and corners with 2 Sr and 2 V. Through its 3 O, Se3 shares an edge with 1 Sr, and corners with 3 Sr and 1 Se (Se–O–Se 124°).", "The formation energy is relative to fcc Sr (ferromagnetic in r²SCAN, unlike the real metal; the moments lower that metal by about 8 meV per Sr atom), bcc V, trigonal Se and O₂ molecules.", "The relaxed crystal is itself among the listed phases, one from the Materials Project, and the Materials Project or the COD lists a sample in its space group.", "No moments survive from a start with parallel spins.", "The band gap is direct, at Γ. The conduction bands are as low at the zone-boundary point k = (0.5, 0.5, 0.5), to within 0.01 eV. Here k is in the reciprocal axes of the conventional cell."]}, "run_times": {"relaxation_and_ground_state": ["The learned potential PET-OMat, first guess at the structure, which DFT may not use (66 atoms): 19 s on 4 vCPUs (AMD EPYC).", "r²SCAN single point, 3 runs (66 atoms): from 36 s (45 k-points) to 54 s (9 k-points, spin-polarised) on 16 vCPUs, summing to 2.4 min.", "r²SCAN relaxation, 2 runs (66 atoms, 9 k-points, 8 steps): 51 to 55 s each on 16 vCPUs (Intel Xeon).", "r²SCAN single point with band energies, 2 runs (66 atoms, 9 k-points): 48 s (bands at 26 k-points) and 63 s (bands at 42 k-points) on 16 vCPUs (AMD EPYC).", "Together these used 98 vCPU-minutes."]}}